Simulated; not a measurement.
{"formula": "Na2Se3", "space_group": "Pnma", "property": "relaxed structure and formation energy", "method": {"name": "r²SCAN", "program": "dft", "known_error": "On compounds other than oxides and halides in our tests, it missed measured formation enthalpies by 0.06 eV per atom and volumes by 1.6% on average. Its competing phases and elements may have used any of our builds. Put on one zero, their energies agreed within 0.13 meV per atom in nine of ten, but about one magnetic run in fifty ended in another state."}, "notes": ["A learned potential took the relaxation's first steps, and DFT finished it. No distortion of lower symmetry was looked for, except any that an order of spins or orbitals brings, so the crystal may be unstable against one.", "The hull is built from a list of measured and predicted phases of these elements, in the same method. Most of those were relaxed by a learned potential and then loosely by DFT, which in a few left the potential's cell as it was.", "A label such as Se1 counts that element's sites, in the structure's order.", "The formation energy is relative to bcc Na and trigonal Se."], "caution": "Some of these results are doubtful; see the notes after them.", "structure": {"cell": {"a": 14.012, "b": 8.409, "c": 4.204}, "sites": [["Na", "8d", 0.1216, 0.0265, 0.2003], ["Se", "4c", 0.0204, 0.25, 0.647], ["Se", "4c", 0.2455, 0.25, 0.843], ["Se", "4c", 0.3813, 0.25, 0.197]], "relaxed_in": "r²SCAN", "before_relaxation": {"source": "a guess, made by putting other elements into another crystal's structure, and relaxing or resizing it with learned potentials", "space_group": "Pnma", "cell": {"a": 14, "b": 8.391, "c": 4.206}, "sites": [["Na", "8d", 0.1217, 0.0238, 0.2078], ["Se", "4c", 0.02, 0.25, 0.6415], ["Se", "4c", 0.2431, 0.25, 0.8488], ["Se", "4c", 0.38, 0.25, 0.2002]]}}, "values": {"formation_energy_eV_per_atom": -0.811, "energy_above_hull_meV_per_atom": 0, "cohesive_energy_eV_per_atom": 2.76, "band_gap_eV": 0.8, "gap_is_direct": false, "least_direct_gap_eV": 0.96, "density_g_per_cm3": 3.79, "volume_Å3_per_atom": 24.77, "magnetic_order": "none", "dimensions_of_bonding": 3, "is_polar": false, "nearest_neighbours_Å": {"Se–Se": 2.42, "Na–Se": 2.97}, "neighbours": {"Na": "8 Se (7 at 2.97 to 3.31 and 1 at 3.72 Å) [1 more Se at 3.88 Å]", "Se1": "1 Se at 2.43 Å and 6 Na (2 at 3.01, 2 at 3.13 and 2 at 3.31 Å)", "Se2": "1 Se at 2.42 Å and 6 Na (2 at 2.97, 2 at 3.04 and 2 at 3.72 Å)", "Se3": "2 Se at 2.42 and 2.43 Å (105° apart) and 4 Na (2 at 3.13 and 2 at 3.14 Å)"}, "shortest_distances_of_other_pairs_Å": {"Na–Na": 3.76}, "lowest_mixture_of_other_formulas": [{"formula": "NaSe2", "space_group": "I-42d", "share_of_atoms": 0.6, "formation_energy_eV_per_atom": -0.685, "structure_is_from": "the Materials Project"}, {"formula": "Na2Se2", "space_group": "P6_3/mmc", "share_of_atoms": 0.4, "formation_energy_eV_per_atom": -0.997, "structure_is_from": "the Materials Project"}], "energy_above_that_mixture_meV_per_atom": -2}, "notes_on_the_results": {"notes": ["Through its 8 Se, Na shares faces with 4 Na, edges with 6 Na, and corners with 10 Na.", "Learned potentials relaxed some other structures of this formula and put them higher, and DFT didn't calculate them, so one may still be lower. The nearest is in space group Cmc2_1, and is estimated to lie about 30 meV per atom higher.", "The relaxed crystal is itself among the listed phases, one built by analogy with a form of K₂Te₃.", "No moments survive from a start with parallel spins.", "The band gap is indirect, from a point near k = (0.22, 0, 0) to a point near k = (0, 0, 0.21). The least direct gap lies at Γ. Here k is in the reciprocal axes of the conventional cell.", "At its size, the gap in r²SCAN is typically 20 to 40% too narrow, by our tests, and can be under half the real one."]}, "run_times": {"relaxation_and_ground_state": ["The learned potential PET-MAD, first guess at the structure, which DFT may not use (20 atoms): 27 s on 4 vCPUs (AMD EPYC).", "r²SCAN single point, 2 runs (20 atoms): 43 s (30 k-points, spin-polarised) and 43 s (84 k-points) on 4 vCPUs (Intel Xeon).", "r²SCAN relaxation (20 atoms, 36 k-points, 8 steps): 28 s on 16 vCPUs (Intel Xeon).", "r²SCAN single point with band energies, 2 runs (20 atoms, 48 k-points): 13 s (bands at 18 k-points) and 45 s (bands at 85 k-points) on 16 vCPUs (Intel Xeon).", "r²SCAN single point with band energies (20 atoms, 48 k-points, bands at 7 k-points): 41 s on 4 vCPUs (Intel Xeon).", "Together these used 33 vCPU-minutes."]}}